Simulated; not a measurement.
{"formula": "NiSi", "space_group": "Pnma", "property": "dilute substitutional solute", "of": {"solute": "As"}, "method": {"name": "r²SCAN supercell, relaxed in a fixed cell and corrected for its strain", "program": "dft", "known_error": "In pure non-magnetic metals, plain r²SCAN missed 22 measured heats of solution by 0.13 eV on average and up to 0.5, 32 changes of volume by 0.6 Å³ and up to 3.8, with transition metals' the worst, and 18 bindings with a vacancy by 0.07 eV and up to 0.2, and all three heats at saturation were 0.3 to 0.7 eV too high; no compound was checked."}, "notes": ["One atom of As took the place of one of Si or Ni in a supercell of 64 atoms that repeats every 10.1 Å, and the atoms were relaxed in the fixed cell. Each of two unlike sites was calculated.", "No site between the atoms was calculated. Each relaxation kept its starting symmetry, so a lower form with less would have been missed. Zero-point motion and the entropy of vibrations are left out."], "caution": "The crystal's structure or ground state is in some doubt; see the notes after the results.", "structure": {"cell": {"a": 5.104, "b": 3.354, "c": 5.558}, "sites": [["Ni", "4c", 0.0078, 0.25, 0.1888], ["Si", "4c", 0.1787, 0.25, 0.5841]], "relaxed_in": "r²SCAN", "starting_structure": "a measured one from the Crystallography Open Database"}, "values": {"replaces": "Si", "heat_of_solution_from_its_element_eV": 0.43, "chemical_potential_of_the_replaced_atom_for_that_heat_from_its_element_eV": -0.31, "heat_of_solution_at_saturation_eV": 0.53, "change_of_volume_Å3_per_solute_atom": 3.6}, "ground_state": {"method": "r²SCAN", "program": "dft", "energy_above_hull_meV_per_atom": 0, "magnetic_order": "none"}, "notes_on_the_results": {"notes": ["Its heat of solution on Si is 0.43 eV, counted from black As (space group Cmce, not its usual form). That is for the growth of the host that favours the solute most, with a chemical potential, counted from the element at 0 K, of −0.31 eV for Si, in equilibrium with solid Ni₂Si from the Materials Project. It would be 3.01 eV on Ni, in the growth that favours each. At saturation the heat on Si is 0.53 eV, with chemical potentials, counted from the elements at 0 K, of −0.10 eV for As and −0.31 eV for Si, in equilibrium with solid NiAs₂ from the Materials Project and solid Ni₂Si from the Materials Project. The higher that is, the less dissolves.", "Relaxing moves the nearest atoms: 6 Ni by 0.03 Å outwards on average; 2 Si by 0.05 Å outwards on average. By the cell's stress and the host's bulk modulus, each atom of As would swell the crystal by 3.6 Å³, or 30% of a mean atom's volume. No moment was put on the solute.", "The remaining notes are on the crystal's structure and ground state.", "Learned potentials relaxed some other structures of this formula and put them higher, and DFT didn't calculate them, so one may still be lower."]}, "run_times": {"this_property": ["Choice of a supercell: 2 s on 16 vCPUs (Intel Xeon).", "r²SCAN single point, 6 runs: from 8 s (8 atoms, 1,536 k-points) to 3.7 min (64 atoms, 192 k-points) on 16 vCPUs (AMD EPYC), summing to 10 min.", "r²SCAN single point (8 atoms, 1,536 k-points): 13 s on 4 vCPUs (AMD EPYC).", "r²SCAN relaxation in a fixed cell, 4 runs (64 atoms, 3×3×3 k-mesh): from 44 s (4 steps) to 69 s (6 steps) on 16 vCPUs (AMD EPYC), summing to 3.9 min.", "Together these used 3.8 vCPU-hours.", "Its runs, timed or not, include those on the perfect crystal, but not any shared ones behind its elements' energies and its competing phases."]}}